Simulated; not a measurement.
{"material": "ZnTe/In₀.₈₇₅Al₀.₁₂₅As on ZnTe(110)", "family": "junctions between semiconductors of different families", "design": {"substrate": "ZnTe", "face": "110", "first": "ZnTe", "second": "In0.875Al0.125As"}, "junction": "ZnTe/In₀.₈₇₅Al₀.₁₂₅As on ZnTe(110)", "substrate": "ZnTe", "face": "110", "method": "VASP. Each layer is strained to the substrate's lattice and relaxed in r²SCAN+rVV10. Its band edges are HSE06's, plus the shift that spin–orbit coupling gives the valence edge in r²SCAN. A superlattice of the two, relaxed in r²SCAN, lines them up. An alloy's conduction edge is the centre of its lowest unfolded valley. Its valence edge comes from the centre of its cell's three top levels, split again by the standard three-band formula, with its parents' calculated splitting under this strain and the cell's own strength of spin–orbit coupling.", "check_against_measurements": {"summary": "Against 14 measured junctions between families, the barrier for holes missed by 0.38 eV on average and by up to 0.75. Ten have germanium or its tin alloy as one side, six of them from one laboratory, and all ten steps came out too large in size. Only two join a III–V to a II–VI, and both came out about 0.2 eV too small. The other two, with silicon and copper chloride, came out 0.6 eV too small, and silicon-rich layers were left out of these rules after that was seen. Ten were measured on (001), where the offset depends on the interface's make-up, and all were calculated on (110). Barriers for electrons missed by 0.34 on average, their changes were no better than predicting none, and the gaps weren't scored.", "properties": {"barrier for holes": {"bar": "missed, with values 0.38 eV off on average against a bar of 0.34, though its error in a change is 0.17 where predicting no change has 0.49", "least_change_taken_as_resolved": "0.65 eV"}}, "failed": {"barrier for electrons": "an error in a change of 0.34 eV, against a bar of 0.17 and 0.33 for predicting no change"}}, "limits": "The atoms are at rest and the interfaces abrupt. Each layer is taken as coherent and uniform, whether or not it could be grown so. This method's gaps are mostly too small, by up to about 0.3 eV in cubic III–V compounds, 0.5 in cubic II–VI ones and 0.9 in ZnO, so it can close a narrow gap that is really open. Real interfaces between families mix and dope each other, which is left out. Against the centre of the top levels in cells of 256 atoms, in r²SCAN without spin–orbit coupling, an alloy's valence edge was mostly within 0.04 eV, but up to 0.12 too low in alloys of very unlike anions, whose highest, partly localised level lay up to 0.18 above it. The small cell also mixes the valleys, so the conduction edge can lie 0.3 eV above the cell's lowest level, and is then uncertain by about 0.1.", "definition": "A barrier is the step in energy that a carrier meets in passing from the first layer into the second, as the mean of the superlattice's two interfaces. For electrons it is the second layer's conduction edge less the first's, and for holes the first layer's valence edge less the second's.", "barriers_eV": {"HSE06": {"electrons": -1.444, "holes": -0.287}, "HSE06 with spin–orbit coupling": {"electrons": -1.444, "holes": -0.09}}, "alignment_as_calculated": "of type I, with both carriers in the second layer, though its smaller barrier is near enough to zero for the method's error to change the type", "first_layer": {"material": "ZnTe", "cell": "four atoms", "unstrained_a_by_Vegards_law_A": 6.087, "mean_strain_in_plane_percent": 0.0, "strain_along_growth_axis_percent": 0.0, "mean_tensile_stress_in_plane_GPa": 0.0, "mean_bond_lengths_A": {"Zn–Te": 2.636}, "band_gap_eV": {"HSE06": 2.265, "HSE06 with spin–orbit coupling": 1.989}, "HSE06_valleys_above_conduction_edge_eV": {"Γ": [-0.0], "L": [0.41, 0.41, 0.41, 0.41], "Δ": [0.7, 0.7, 0.7], "X": [0.78, 0.78, 0.78]}, "r2SCAN_splitting_of_top_two_valence_bands_eV": 0.0, "structure_before_relaxing": {"cell_A": [[4.304, 0.0, 0.0], [0.0, 6.087, 0.0], [0.0, 0.0, 4.304]], "symbols": ["Zn", "Te", "Zn", "Te"], "positions_A": [[0.0, 0.0, 1.076], [0.0, 1.522, 3.228], [2.152, 3.044, 3.228], [2.152, 4.565, 1.076]]}, "structure_after_relaxing": {"cell_A": [[4.304, 0.0, 0.0], [0.0, 6.087, 0.0], [0.0, 0.0, 4.304]], "symbols": ["Zn", "Te", "Zn", "Te"], "positions_A": [[0.0, 0.0, 1.076], [0.0, 1.522, 3.228], [2.152, 3.044, 3.228], [2.152, 4.565, 1.076]]}}, "second_layer": {"material": "In0.875Al0.125As", "cell": "one special quasirandom structure of 32 atoms", "unstrained_a_by_Vegards_law_A": 6.034, "mean_strain_in_plane_percent": 0.88, "strain_along_growth_axis_percent": -0.66, "mean_tensile_stress_in_plane_GPa": 1.1, "mean_bond_lengths_A": {"Al–As": 2.496, "In–As": 2.642}, "band_gap_eV": {"HSE06": 0.535, "HSE06 with spin–orbit coupling": 0.455}, "HSE06_valleys_above_conduction_edge_eV": {"Γ": [0.0], "L": [1.02, 1.0, 1.13, 1.15], "X": [1.56, 1.55, 1.51], "Δ": [1.62, 1.61, 1.61]}, "splitting_of_top_two_valence_bands_from_its_parents_under_this_strain_eV": 0.069, "small_cells_own_highest_level_above_the_valence_edge_eV": 0.006, "structure_before_relaxing": {"cell_A": [[8.608, 0.0, 0.0], [0.0, 12.174, 0.0], [0.0, 0.0, 8.489]], "symbols": ["In", "As", "In", "As", "In", "As", "In", "As", "In", "As", "In", "As", "In", "As", "In", "As", "In", "As", "In", "As", "Al", "As", "In", "As", "In", "As", "In", "As", "In", "As", "Al", "As"], "positions_A": [[0.0, 0.0, 1.061], [0.0, 1.522, 3.183], [2.152, 3.044, 3.183], [2.152, 4.565, 1.061], [0.0, 0.0, 5.305], [0.0, 1.522, 7.428], [2.152, 3.044, 7.428], [2.152, 4.565, 5.305], [0.0, 6.087, 1.061], [0.0, 7.609, 3.183], [2.152, 9.13, 3.183], [2.152, 10.652, 1.061], [0.0, 6.087, 5.305], [0.0, 7.609, 7.428], [2.152, 9.13, 7.428], [2.152, 10.652, 5.305], [4.304, 0.0, 1.061], [4.304, 1.522, 3.183], [6.456, 3.044, 3.183], [6.456, 4.565, 1.061], [4.304, 0.0, 5.305], [4.304, 1.522, 7.428], [6.456, 3.044, 7.428], [6.456, 4.565, 5.305], [4.304, 6.087, 1.061], [4.304, 7.609, 3.183], [6.456, 9.13, 3.183], [6.456, 10.652, 1.061], [4.304, 6.087, 5.305], [4.304, 7.609, 7.428], [6.456, 9.13, 7.428], [6.456, 10.652, 5.305]]}, "structure_after_relaxing": {"cell_A": [[8.608, 0.0, 0.0], [0.0, 12.174, 0.0], [0.0, 0.0, 8.477]], "symbols": ["In", "As", "In", "As", "In", "As", "In", "As", "In", "As", "In", "As", "In", "As", "In", "As", "In", "As", "In", "As", "Al", "As", "In", "As", "In", "As", "In", "As", "In", "As", "Al", "As"], "positions_A": [[-0.023, -0.038, 1.043], [-0.007, 1.499, 3.179], [2.175, 3.008, 3.197], [2.161, 4.573, 1.05], [-0.02, -0.04, 5.315], [0.001, 1.527, 7.417], [2.175, 3.013, 7.401], [2.153, 4.601, 5.309], [-0.019, 6.111, 1.035], [0.001, 7.646, 3.187], [2.17, 9.152, 3.203], [2.15, 10.659, 1.061], [-0.017, 6.114, 5.319], [-0.104, 7.738, 7.404], [2.168, 9.149, 7.396], [2.254, 10.75, 5.3], [4.325, -0.036, 1.044], [4.317, 1.409, 3.279], [6.437, 3.0, 3.195], [6.447, 4.544, 1.059], [4.321, -0.032, 5.316], [4.305, 1.435, 7.317], [6.435, 3.005, 7.4], [6.456, 4.572, 5.298], [4.321, 6.102, 1.036], [4.304, 7.617, 3.178], [6.439, 9.153, 3.2], [6.455, 10.569, 0.961], [4.322, 6.109, 5.321], [4.407, 7.71, 7.417], [6.437, 9.157, 7.398], [6.353, 10.66, 5.398]]}}, "superlattice_before_relaxing": {"cell_A": [[8.608, 0.0, 0.0], [0.0, 12.174, 0.0], [0.0, 0.0, 34.171]], "symbols": ["Zn", "Te", "Zn", "Te", "Zn", "Te", "Zn", "Te", "Zn", "Te", "Zn", "Te", "Zn", "Te", "Zn", "Te", "Zn", "Te", "Zn", "Te", "Zn", "Te", "Zn", "Te", "Zn", "Te", "Zn", "Te", "Zn", "Te", "Zn", "Te", "Zn", "Te", "Zn", "Te", "Zn", "Te", "Zn", "Te", "Zn", "Te", "Zn", "Te", "Zn", "Te", "Zn", "Te", "Zn", "Te", "Zn", "Te", "Zn", "Te", "Zn", "Te", "Zn", "Te", "Zn", "Te", "Zn", "Te", "Zn", "Te", "In", "As", "In", "As", "In", "As", "In", "As", "In", "As", "In", "As", "In", "As", "In", "As", "In", "As", "In", "As", "Al", "As", "In", "As", "In", "As", "In", "As", "In", "As", "Al", "As", "In", "As", "In", "As", "In", "As", "In", "As", "In", "As", "In", "As", "In", "As", "In", "As", "In", "As", "In", "As", "Al", "As", "In", "As", "In", "As", "In", "As", "In", "As", "Al", "As"], "positions_A": [[0.0, 0.0, 1.076], [0.0, 1.522, 3.228], [2.152, 3.044, 3.228], [2.152, 4.565, 1.076], [0.0, 0.0, 5.38], [0.0, 1.522, 7.532], [2.152, 3.044, 7.532], [2.152, 4.565, 5.38], [0.0, 0.0, 9.684], [0.0, 1.522, 11.836], [2.152, 3.044, 11.836], [2.152, 4.565, 9.684], [0.0, 0.0, 13.989], [0.0, 1.522, 16.141], [2.152, 3.044, 16.141], [2.152, 4.565, 13.989], [0.0, 6.087, 1.076], [0.0, 7.609, 3.228], [2.152, 9.13, 3.228], [2.152, 10.652, 1.076], [0.0, 6.087, 5.38], [0.0, 7.609, 7.532], [2.152, 9.13, 7.532], [2.152, 10.652, 5.38], [0.0, 6.087, 9.684], [0.0, 7.609, 11.836], [2.152, 9.13, 11.836], [2.152, 10.652, 9.684], [0.0, 6.087, 13.989], [0.0, 7.609, 16.141], [2.152, 9.13, 16.141], [2.152, 10.652, 13.989], [4.304, 0.0, 1.076], [4.304, 1.522, 3.228], [6.456, 3.044, 3.228], [6.456, 4.565, 1.076], [4.304, 0.0, 5.38], [4.304, 1.522, 7.532], [6.456, 3.044, 7.532], [6.456, 4.565, 5.38], [4.304, 0.0, 9.684], [4.304, 1.522, 11.836], [6.456, 3.044, 11.836], [6.456, 4.565, 9.684], [4.304, 0.0, 13.989], [4.304, 1.522, 16.141], [6.456, 3.044, 16.141], [6.456, 4.565, 13.989], [4.304, 6.087, 1.076], [4.304, 7.609, 3.228], [6.456, 9.13, 3.228], [6.456, 10.652, 1.076], [4.304, 6.087, 5.38], [4.304, 7.609, 7.532], [6.456, 9.13, 7.532], [6.456, 10.652, 5.38], [4.304, 6.087, 9.684], [4.304, 7.609, 11.836], [6.456, 9.13, 11.836], [6.456, 10.652, 9.684], [4.304, 6.087, 13.989], [4.304, 7.609, 16.141], [6.456, 9.13, 16.141], [6.456, 10.652, 13.989], [8.585, 12.136, 18.259], [8.601, 1.499, 20.395], [2.175, 3.008, 20.413], [2.161, 4.573, 18.267], [8.588, 12.134, 22.531], [0.001, 1.527, 24.634], [2.175, 3.013, 24.618], [2.153, 4.601, 22.525], [8.59, 6.111, 18.252], [0.001, 7.646, 20.404], [2.17, 9.152, 20.42], [2.15, 10.659, 18.277], [8.591, 6.114, 22.536], [8.505, 7.738, 24.621], [2.168, 9.149, 24.612], [2.254, 10.75, 22.517], [4.325, 12.138, 18.261], [4.317, 1.409, 20.496], [6.437, 3.0, 20.412], [6.447, 4.544, 18.275], [4.321, 12.142, 22.533], [4.305, 1.435, 24.534], [6.435, 3.005, 24.617], [6.456, 4.572, 22.514], [4.321, 6.102, 18.252], [4.304, 7.617, 20.394], [6.439, 9.153, 20.417], [6.455, 10.569, 18.177], [4.322, 6.109, 22.537], [4.407, 7.71, 24.634], [6.437, 9.157, 24.615], [6.353, 10.66, 22.615], [8.585, 12.136, 26.736], [8.601, 1.499, 28.872], [2.175, 3.008, 28.89], [2.161, 4.573, 26.744], [8.588, 12.134, 31.008], [0.001, 1.527, 33.111], [2.175, 3.013, 33.095], [2.153, 4.601, 31.002], [8.59, 6.111, 26.729], [0.001, 7.646, 28.881], [2.17, 9.152, 28.897], [2.15, 10.659, 26.754], [8.591, 6.114, 31.013], [8.505, 7.738, 33.098], [2.168, 9.149, 33.089], [2.254, 10.75, 30.994], [4.325, 12.138, 26.738], [4.317, 1.409, 28.973], [6.437, 3.0, 28.889], [6.447, 4.544, 26.752], [4.321, 12.142, 31.01], [4.305, 1.435, 33.011], [6.435, 3.005, 33.094], [6.456, 4.572, 30.991], [4.321, 6.102, 26.729], [4.304, 7.617, 28.871], [6.439, 9.153, 28.894], [6.455, 10.569, 26.654], [4.322, 6.109, 31.015], [4.407, 7.71, 33.111], [6.437, 9.157, 33.092], [6.353, 10.66, 31.092]]}, "superlattice_after_relaxing": {"cell_A": [[8.608, 0.0, 0.0], [0.0, 12.174, 0.0], [0.0, 0.0, 34.171]], "symbols": ["Zn", "Te", "Zn", "Te", "Zn", "Te", "Zn", "Te", "Zn", "Te", "Zn", "Te", "Zn", "Te", "Zn", "Te", "Zn", "Te", "Zn", "Te", "Zn", "Te", "Zn", "Te", "Zn", "Te", "Zn", "Te", "Zn", "Te", "Zn", "Te", "Zn", "Te", "Zn", "Te", "Zn", "Te", "Zn", "Te", "Zn", "Te", "Zn", "Te", "Zn", "Te", "Zn", "Te", "Zn", "Te", "Zn", "Te", "Zn", "Te", "Zn", "Te", "Zn", "Te", "Zn", "Te", "Zn", "Te", "Zn", "Te", "In", "As", "In", "As", "In", "As", "In", "As", "In", "As", "In", "As", "In", "As", "In", "As", "In", "As", "In", "As", "Al", "As", "In", "As", "In", "As", "In", "As", "In", "As", "Al", "As", "In", "As", "In", "As", "In", "As", "In", "As", "In", "As", "In", "As", "In", "As", "In", "As", "In", "As", "In", "As", "Al", "As", "In", "As", "In", "As", "In", "As", "In", "As", "Al", "As"], "positions_A": [[-0.016, 0.058, 1.008], [-0.001, 1.55, 3.201], [2.152, 3.086, 3.205], [2.153, 4.681, 1.082], [0.002, 0.034, 5.356], [-0.001, 1.548, 7.514], [2.153, 3.062, 7.527], [2.152, 4.584, 5.373], [-0.002, 0.027, 9.661], [0.002, 1.554, 11.808], [2.154, 3.076, 11.828], [2.154, 4.596, 9.671], [0.003, 0.024, 13.947], [0.0, 1.599, 16.065], [2.152, 3.15, 16.207], [2.155, 4.597, 13.983], [-0.028, 6.237, 0.935], [0.0, 7.621, 3.207], [2.15, 9.136, 3.271], [2.154, 10.717, 1.161], [0.0, 6.107, 5.363], [-0.001, 7.639, 7.51], [2.152, 9.156, 7.536], [2.151, 10.686, 5.39], [-0.001, 6.117, 9.663], [0.001, 7.648, 11.811], [2.153, 9.171, 11.829], [2.153, 10.686, 9.676], [0.0, 6.114, 13.949], [-0.002, 7.66, 16.091], [2.152, 9.207, 16.197], [2.154, 10.68, 13.988], [4.317, 0.068, 0.938], [4.305, 1.548, 3.155], [6.456, 3.067, 3.237], [6.453, 4.634, 1.113], [4.3, 0.037, 5.326], [4.305, 1.543, 7.5], [6.455, 3.063, 7.533], [6.455, 4.588, 5.384], [4.308, 0.029, 9.659], [4.305, 1.549, 11.818], [6.456, 3.071, 11.829], [6.457, 4.593, 9.676], [4.308, 0.025, 13.971], [4.306, 1.596, 16.104], [6.458, 3.15, 16.201], [6.457, 4.595, 13.979], [4.33, 6.225, 0.982], [4.303, 7.629, 3.228], [6.457, 9.133, 3.22], [6.452, 10.639, 1.032], [4.302, 6.107, 5.373], [4.306, 7.64, 7.515], [6.456, 9.164, 7.501], [6.455, 10.69, 5.345], [4.307, 6.116, 9.663], [4.306, 7.649, 11.806], [6.457, 9.174, 11.826], [6.457, 10.681, 9.662], [4.308, 6.113, 13.939], [4.309, 7.669, 16.071], [6.459, 9.225, 16.218], [6.46, 10.68, 13.993], [8.612, 12.071, 18.352], [8.607, 1.482, 20.435], [2.176, 2.984, 20.427], [2.156, 4.466, 18.24], [8.587, 12.097, 22.559], [0.001, 1.496, 24.656], [2.172, 2.986, 24.622], [2.153, 4.583, 22.535], [8.612, 5.972, 18.402], [0.002, 7.637, 20.435], [2.172, 9.144, 20.376], [2.154, 10.587, 18.184], [8.588, 6.093, 22.563], [8.502, 7.709, 24.649], [2.166, 9.116, 24.612], [2.254, 10.712, 22.509], [4.302, 12.07, 18.404], [4.312, 1.398, 20.57], [6.436, 2.977, 20.386], [6.455, 4.477, 18.222], [4.319, 12.107, 22.579], [4.302, 1.408, 24.566], [6.435, 2.978, 24.613], [6.457, 4.542, 22.505], [4.303, 5.968, 18.362], [4.304, 7.599, 20.407], [6.438, 9.142, 20.427], [6.456, 10.587, 18.224], [4.325, 6.088, 22.556], [4.408, 7.679, 24.659], [6.436, 9.127, 24.638], [6.35, 10.625, 22.643], [8.586, 12.107, 26.765], [8.601, 1.465, 28.906], [2.171, 2.979, 28.89], [2.159, 4.543, 26.749], [8.588, 12.111, 31.058], [0.001, 1.443, 33.205], [2.169, 2.902, 33.015], [2.152, 4.573, 31.002], [8.589, 6.079, 26.754], [0.001, 7.605, 28.91], [2.168, 9.115, 28.899], [2.149, 10.625, 26.758], [8.59, 6.088, 31.06], [8.499, 7.693, 33.152], [2.172, 9.055, 33.024], [2.252, 10.724, 30.993], [4.322, 12.108, 26.764], [4.314, 1.383, 28.99], [6.438, 2.97, 28.888], [6.446, 4.514, 26.754], [4.319, 12.115, 31.026], [4.303, 1.355, 33.053], [6.439, 2.893, 33.021], [6.457, 4.542, 30.994], [4.319, 6.07, 26.756], [4.303, 7.575, 28.907], [6.44, 9.111, 28.894], [6.453, 10.542, 26.671], [4.322, 6.082, 31.071], [4.413, 7.651, 33.188], [6.432, 9.08, 33.011], [6.352, 10.635, 31.076]]}, "run_times": ["r²SCAN+rVV10 relaxation of a strained layer in VASP, 2 runs (4 to 32 atoms): 68 to 2,300 s each on 16 vCPUs (AMD EPYC).", "r²SCAN and HSE06 levels of a strained layer in VASP, 2 runs (4 to 32 atoms): 184 to 2,533 s each on 16 vCPUs (AMD EPYC).", "r²SCAN levels of a strained layer, without and with spin–orbit coupling, in VASP, 2 runs (4 to 32 atoms): 60 to 931 s each on 16 vCPUs (AMD EPYC, Intel Xeon).", "r²SCAN relaxation of the superlattice in VASP (128 atoms): 3,610 s on 60 vCPUs (AMD EPYC)."]}